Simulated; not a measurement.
{"formula": "Cs2NiTe2", "space_group": "Immm", "property": "refractive index and optical absorption", "method": {"name": "r²SCAN+rVV10 by independent particles, moved to HSE06's gap, without excitons, local fields, phonons or spin–orbit coupling", "program": "dft"}, "notes": ["The onsets share the error of HSE06's gap. In our tests on eight compounds of Cr, Fe, Co or Ni without moments, HSE06's gap was always wider than the measured one, by 0.5 to 2.3 eV, about as much as it lay above plain r²SCAN's.", "Coordinates of k are in the reciprocal axes of the conventional cell.", "The remaining notes are on the crystal's structure and ground state.", "Without spin–orbit coupling, a narrow gap in r²SCAN+rVV10 of a compound of Sb, Te, Hg or Tl can be too wide as well as too narrow."], "caution": "Some of these results are doubtful; see the notes after them.", "structure": {"cell": {"a": 3.883, "b": 8.309, "c": 11.204}, "sites": [["Cs", "4i", 0, 0, 0.3053], ["Ni", "2b", 0, 0.5, 0.5], ["Te", "4g", 0, 0.1983, 0]], "relaxed_in": "r²SCAN+rVV10", "starting_structure": "a calculated one from the Alexandria database"}, "values": {"refractive_index_at_long_wavelengths": 2.39, "electronic_permittivity": 5.73, "refractive_index_at_589_nm": 2.66, "refractive_index_at_589_nm_by_polarisation": {"along a": 3.13, "along b": 2.55, "along c": 2.21}, "birefringence_at_long_wavelengths": 0.59, "birefringence_at_589_nm": 0.919, "abbe_number": null, "onset_of_direct_absorption_at_1_per_μm_eV": 2.48, "onset_above_band_gap_eV": 0.87, "onset_of_direct_absorption_at_10_per_μm_eV": 2.97, "direct_absorption_at_589_nm_per_μm": 0, "efficiency_of_an_ideal_solar_cell_0.5_μm_thick_by_direct_absorption_percent": 7.5}, "ground_state": {"method": "r²SCAN+rVV10", "program": "dft", "energy_above_hull_meV_per_atom": 59, "magnetic_order": "none"}, "notes_on_the_results": {"notes": ["The shift to HSE06's gap, of 1.30 eV, is probably set by d or f levels. It would then be false for the other transitions, and this spectrum far from the real one.", "Every transition is moved up by 1.30 eV, which makes the least direct gap 2.39 eV, as in HSE06. The band gap in HSE06 is 1.60 eV, and without phonons nothing is absorbed between the two.", "The transition across r²SCAN+rVV10's least direct gap, at a point near k = (0.24, 0.49, 0), is forbidden or nearly so: its Kane energy 2|p|²/m is under 0.01 eV. The first transition at that point whose mean Kane energy is 1 eV or more lies 0.95 eV higher.", "The polarisations' onsets lie close together: their spread, from where one reaches 1 per μm to where all do, is 0.08 eV.", "Up to 9 eV, the mean ε₂, smoothed by 0.1 eV, has peaks of 9.6 at 3.2 eV, 4.2 at 4.7 eV, 6.5 at 5.5 eV and 5.2 at 8.0 eV.", "The mean index rises by 0.3458 from 656 to 486 nm, for an Abbe number of 4.8, which doesn't count, since the crystal absorbs at or near those wavelengths.", "Sunlight (AM1.5G) offers 25.4 mA/cm² above the band gap of 1.60 eV, of which a film 500 nm thick on a mirror, with no reflection at its front, absorbs 6.5 by direct transitions. With only the radiative loss of a perfect absorber with that gap, a film's efficiency would be 7.5%. With so indirect a gap a real film also absorbs with a phonon's help, as silicon does, and could be far more efficient. That is as uncertain as the absorption near the edge.", "The shift exceeds the gap that it corrects, so the strength of the absorption near the edge is uncertain. If p, d or f levels of Te form a band edge, spin–orbit coupling mixes them, which can brighten a weak or forbidden transition, though not one that parity forbids.", "Spin–orbit coupling, which is left out, narrows the band gap by 0.12 eV, but hardly changes the least direct one."], "on_the_method": {"known_error": "In our test on pyrite, in which so large a shift was set by d levels, this method put the edge of absorption over 1 eV too high."}}, "run_times": {"this_property": ["HSE06 single point with band energies, 2 runs (5 atoms, 128 k-points): 21 s (bands at 1 k-point) and 43 s (bands at 4 k-points) on 16 vCPUs (Intel Xeon).", "r²SCAN+rVV10 single point with independent-particle optics (5 atoms, 288 k-points, 144-point k-mesh for the optics, 71 bands, k·p interpolation between the k-points): 47 s on 4 vCPUs (Intel Xeon).", "r²SCAN+rVV10 single point with independent-particle optics (5 atoms, 288 k-points, 1 k-point for the optics, 15 empty bands): 30 s on 4 vCPUs (Intel Xeon).", "Together these used 22 vCPU-minutes."]}}